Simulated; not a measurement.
{"material": "TiAl(101) on LaOCl(001) (matlockite structure)", "family": "metal films on oxides and halides", "design": {"metal": "TiAl(101)", "substrate": "LaOCl(001)"}, "interface": "TiAl(101) on LaOCl(001) (matlockite structure)", "metal_structure": "L1₀", "model": "A clean film on a clean face, at 0 K. It is strained to a common cell with at least six of its atoms to a layer, and never to a smaller one or a multiple of that, even where the two lattices match, so it usually meets the face at many different sites. The work of adhesion is the work to part them, or twice the metal's surface energy if that is less. The contact angle follows from it by the Young–Dupré equation.", "method": "r²SCAN+rVV10 with PAW at 450 eV, in the DFT code. The learned potential PET-MAD searched for the face's reconstruction and the film's placing, and DFT relaxed the lowest that it found, with the ceramic's lower half held and the film's outer layers rigid. There is no dipole correction. Each material's crystal and surface energy, and an insulator's band edges, were calculated once beforehand, and aren't among this design's timed runs.", "check_against_measurements": {"summary": "The work of adhesion was compared with published wetting, mostly read at second hand (Harding 1970, Ogino 1973, Li 1992, Gladkikh 2015, and others). Nearly all is of liquid drops, whose works were divided by 0.78, the median ratio of the liquids' measured tensions to the calculated surface energies. On 46 pairs, changes were 0.73 J/m² off, against 0.84 for predicting none, but changes of substrate alone were no better than predicting none, and Fe, Co and Ni on silica came out about 1 J/m² too low. So the least change is supported only for a change of metal. A single contact angle, fitted to all pairs, does better, at 0.60. Pairs that reacted in the laboratory were left out, though some are allowed here, such as Ti on MgO. The angle was not scored, and the height and the barrier are unchecked. Three pairs that were found later, on Y₂O₃ and BaTiO₃, were missed by 0.4 to 0.6 J/m², and leave those figures nearly as they are. Only 16 of the listed crystals were compared, so the rest are unchecked, as are films of Sb, Bi and compounds.", "properties": {"work of adhesion": {"bar": "missed, with an error in a change of 0.73 J/m² where at most 0.45 was allowed, and 73% of signs right where 80% were needed", "least_change_taken_as_resolved": "0.8 J/m²"}}, "failed": {"a work of adhesion's change between two substrates": "an error in a change of 0.68 J/m², against a bar of 0.45 and 0.60 for predicting no change"}}, "warnings": ["The film is perfectly ordered, and none of its elements is let gather at a face. Its contact angle is only formal."], "work_of_adhesion_J_per_m2": 0.48, "work_to_part_J_per_m2": 0.48, "work_to_part_before_sides_relax_J_per_m2": 0.73, "work_to_part_by_PET_MAD_J_per_m2": 0.36, "given_back_as_sides_relax_J_per_m2": {"film": 0.08, "ceramic": 0.16}, "contact_angle_degrees": 140, "metal_surface_energy_J_per_m2": 2.05, "ceramic_surface_energy_mean_of_both_faces_J_per_m2": 0.38, "first_layer_above_highest_ceramic_atom_angstrom": 2.07, "first_layer_to_nearest_ceramic_atom": {"Al–Cl": {"least_angstrom": 2.83, "mean_angstrom": 3.28, "film_atoms": 6, "film_atoms_near_the_least": 2, "near_means_within_angstrom": 0.35}, "Al–La": {"least_angstrom": 3.8, "mean_angstrom": 4.18, "film_atoms": 6, "film_atoms_near_the_least": 3, "near_means_within_angstrom": 0.35}, "Al–O": {"least_angstrom": 5.16, "mean_angstrom": 5.24, "film_atoms": 6, "film_atoms_near_the_least": 6, "near_means_within_angstrom": 0.35}, "Ti–Cl": {"least_angstrom": 2.56, "mean_angstrom": 2.68, "film_atoms": 6, "film_atoms_near_the_least": 6, "near_means_within_angstrom": 0.35}, "Ti–La": {"least_angstrom": 4.07, "mean_angstrom": 4.27, "film_atoms": 6, "film_atoms_near_the_least": 5, "near_means_within_angstrom": 0.35}, "Ti–O": {"least_angstrom": 5.06, "mean_angstrom": 5.2, "film_atoms": 6, "film_atoms_near_the_least": 5, "near_means_within_angstrom": 0.35}}, "in_the_top_angstrom_of_a_cell_of_the_bare_face": "1 Cl", "area_angstrom2": 84.1, "film_principal_strains": [0.0234, -0.0104], "angle_as_laid_between_film_shortest_in_plane_bond_and_face_shortest_repeat_degrees": 14.0, "k_mesh": [5, 2, 1], "electron_barrier_with_HSE06_edges_eV": 1.38, "ceramic_HSE06_gap_on_its_mesh_eV": 5.64, "barrier_range_over_the_middle_atoms_eV": 0.35, "barrier_definition": "The bulk's HSE06 conduction edge, lined up on the electrostatic potential at the slab's middle atoms, less the slab's r²SCAN+rVV10 Fermi level. The range is the span of those atoms' line-ups. That span is between single sites of a thin, relaxed slab, and isn't the mean's error. In 173 test designs the innermost atoms alone moved the mean by at most about 0.25 eV.", "bulk_HSE06_and_r2SCAN_edges_seconds_on_16_CPUs": 13, "crystals": ["LaOCl is indexed in P4/nmm, with a = 4.102 Å, c = 6.897 Å, as DFT relaxed it. It started from the Crystallography Open Database's entry 2101549, which PET-MAD relaxed first.", "TiAl is indexed in P4/mmm, with a = 2.806 Å, c = 4.057 Å, as DFT relaxed it. It started from the Materials Project's entry mp-1953, which PET-MAD relaxed first."], "structure_relaxed_by_PET_MAD": {"cell_angstrom": [[4.102, 4.102, 0.0], [-8.203, 12.305, 0.0], [0.0, 0.0, 32.622]], "elements": ["Cl", "Cl", "Cl", "Cl", "Cl", "La", "La", "La", "La", "La", "O", "O", "O", "O", "O", "O", "O", "O", "O", "O", "La", "La", "La", "La", "La", "Cl", "Cl", "Cl", "Cl", "Cl", "Cl", "Cl", "Cl", "Cl", "Cl", "La", "La", "La", "La", "La", "O", "O", "O", "O", "O", "O", "O", "O", "O", "O", "La", "La", "La", "La", "La", "Cl", "Cl", "Cl", "Cl", "Cl", "Ti", "Ti", "Ti", "Ti", "Ti", "Ti", "Al", "Al", "Al", "Al", "Al", "Al", "Ti", "Ti", "Ti", "Ti", "Ti", "Ti", "Al", "Al", "Al", "Al", "Al", "Al", "Ti", "Ti", "Ti", "Ti", "Ti", "Ti", "Al", "Al", "Al", "Al", "Al", "Al", "Ti", "Ti", "Ti", "Ti", "Ti", "Ti", "Al", "Al", "Al", "Al", "Al", "Al"], "positions_angstrom": [[-2.052, 8.202, 5.5], [-2.052, 12.303, 5.5], [-6.153, 12.303, 5.5], [2.05, 4.1, 5.5], [-2.052, 4.1, 5.5], [-4.103, 10.253, 6.896], [-4.103, 14.354, 6.896], [-0.002, 2.05, 6.896], [-0.002, 6.151, 6.896], [-0.002, 10.253, 6.896], [-4.103, 8.202, 8.108], [-4.103, 12.303, 8.108], [4.1, 4.1, 8.108], [-0.002, 4.1, 8.108], [-0.002, 8.202, 8.108], [-2.052, 10.253, 8.108], [-6.154, 10.253, 8.108], [2.049, 2.05, 8.108], [2.049, 6.151, 8.108], [-2.052, 6.151, 8.108], [-2.052, 8.202, 9.319], [-2.052, 12.303, 9.319], [-6.154, 12.303, 9.319], [2.049, 4.1, 9.319], [-2.052, 4.1, 9.319], [-4.102, 10.254, 10.651], [-4.102, 14.355, 10.651], [0.0, 2.051, 10.651], [0.0, 6.152, 10.651], [-4.102, 6.152, 10.651], [-2.113, 8.241, 12.524], [-2.082, 12.326, 12.576], [-6.112, 12.298, 12.558], [2.111, 4.087, 12.496], [-2.071, 4.119, 12.474], [-4.123, 10.269, 13.91], [-4.079, 14.389, 13.872], [0.057, 2.063, 13.766], [-0.016, 6.168, 13.747], [-0.053, 10.263, 13.786], [-4.141, 8.177, 15.124], [-4.1, 12.337, 15.169], [4.148, 4.157, 15.112], [0.027, 4.116, 14.921], [-0.036, 8.219, 14.995], [-2.058, 10.255, 15.148], [-6.164, 10.283, 15.167], [2.097, 2.087, 15.11], [2.084, 6.171, 14.945], [-2.113, 6.154, 14.997], [-2.049, 8.151, 16.235], [-2.067, 12.32, 16.331], [-6.153, 12.375, 16.337], [2.041, 4.196, 16.214], [-2.035, 4.085, 16.133], [-4.103, 10.129, 17.597], [-4.106, 14.613, 17.856], [0.046, 2.454, 17.638], [-0.051, 6.087, 17.354], [0.052, 9.352, 18.144], [-4.168, 19.826, 20.082], [-1.408, 19.206, 20.169], [-6.888, 20.569, 20.25], [-8.26, 26.079, 20.09], [-5.51, 25.395, 20.258], [-11.044, 26.738, 20.189], [-3.422, 17.143, 20.31], [-9.006, 28.754, 20.264], [-2.117, 21.894, 20.152], [-7.482, 23.463, 20.244], [-4.843, 22.629, 20.199], [-6.181, 28.156, 20.174], [-0.944, 20.692, 22.506], [-10.517, 28.202, 22.563], [-3.685, 21.384, 22.465], [-5.018, 26.892, 22.487], [-6.418, 22.092, 22.499], [-7.763, 27.56, 22.484], [-2.992, 18.669, 22.478], [-8.474, 30.286, 22.48], [-5.719, 19.334, 22.464], [-7.084, 24.862, 22.508], [-4.362, 24.14, 22.494], [-9.816, 25.51, 22.462], [-4.562, 18.162, 24.814], [-10.031, 29.783, 24.814], [-3.195, 22.947, 24.814], [-8.664, 24.314, 24.814], [-5.929, 23.63, 24.814], [-7.296, 29.099, 24.814], [-2.511, 20.212, 24.814], [-7.98, 31.834, 24.814], [-5.246, 20.896, 24.814], [-6.613, 26.365, 24.814], [-3.878, 25.681, 24.814], [-9.347, 27.048, 24.814], [-4.12, 19.71, 27.122], [-1.385, 19.027, 27.122], [-6.854, 20.394, 27.122], [-8.221, 25.863, 27.122], [-5.487, 25.179, 27.122], [-10.955, 26.546, 27.122], [-3.436, 16.976, 27.122], [-8.905, 28.597, 27.122], [-2.069, 21.761, 27.122], [-7.537, 23.128, 27.122], [-4.803, 22.445, 27.122], [-6.17, 27.913, 27.122]]}, "structure_relaxed_by_DFT": {"cell_angstrom": [[4.102, 4.102, 0.0], [-8.203, 12.305, 0.0], [0.0, 0.0, 32.622]], "elements": ["Cl", "Cl", "Cl", "Cl", "Cl", "La", "La", "La", "La", "La", "O", "O", "O", "O", "O", "O", "O", "O", "O", "O", "La", "La", "La", "La", "La", "Cl", "Cl", "Cl", "Cl", "Cl", "Cl", "Cl", "Cl", "Cl", "Cl", "La", "La", "La", "La", "La", "O", "O", "O", "O", "O", "O", "O", "O", "O", "O", "La", "La", "La", "La", "La", "Cl", "Cl", "Cl", "Cl", "Cl", "Ti", "Ti", "Ti", "Ti", "Ti", "Ti", "Al", "Al", "Al", "Al", "Al", "Al", "Ti", "Ti", "Ti", "Ti", "Ti", "Ti", "Al", "Al", "Al", "Al", "Al", "Al", "Ti", "Ti", "Ti", "Ti", "Ti", "Ti", "Al", "Al", "Al", "Al", "Al", "Al", "Ti", "Ti", "Ti", "Ti", "Ti", "Ti", "Al", "Al", "Al", "Al", "Al", "Al"], "positions_angstrom": [[-2.052, 8.202, 5.5], [-2.052, 12.303, 5.5], [-6.153, 12.303, 5.5], [2.05, 4.1, 5.5], [-2.052, 4.1, 5.5], [-4.103, 10.253, 6.896], [-4.103, 14.354, 6.896], [-0.002, 2.05, 6.896], [-0.002, 6.151, 6.896], [-0.002, 10.253, 6.896], [-4.103, 8.202, 8.108], [-4.103, 12.303, 8.108], [4.1, 4.1, 8.108], [-0.002, 4.1, 8.108], [-0.002, 8.202, 8.108], [-2.052, 10.253, 8.108], [-6.154, 10.253, 8.108], [2.049, 2.05, 8.108], [2.049, 6.151, 8.108], [-2.052, 6.151, 8.108], [-2.052, 8.202, 9.319], [-2.052, 12.303, 9.319], [-6.154, 12.303, 9.319], [2.049, 4.1, 9.319], [-2.052, 4.1, 9.319], [-4.102, 10.254, 10.651], [-4.102, 14.355, 10.651], [0.0, 2.051, 10.651], [0.0, 6.152, 10.651], [-4.102, 6.152, 10.651], [-2.105, 8.243, 12.501], [-2.067, 12.321, 12.547], [-6.104, 12.287, 12.522], [2.109, 4.085, 12.457], [-2.067, 4.126, 12.443], [-4.108, 10.264, 13.939], [-4.068, 14.379, 13.867], [0.056, 2.064, 13.762], [-0.009, 6.174, 13.773], [-0.039, 10.27, 13.808], [-4.135, 8.177, 15.134], [-4.092, 12.335, 15.153], [4.156, 4.148, 15.07], [0.033, 4.114, 14.887], [-0.029, 8.228, 14.976], [-2.045, 10.259, 15.147], [-6.162, 10.279, 15.15], [2.108, 2.08, 15.066], [2.095, 6.172, 14.915], [-2.112, 6.158, 15.002], [-2.032, 8.153, 16.26], [-2.06, 12.319, 16.365], [-6.156, 12.379, 16.33], [2.051, 4.184, 16.207], [-2.02, 4.079, 16.162], [-4.1, 10.18, 17.538], [-4.143, 14.626, 17.795], [0.049, 2.368, 17.51], [0.001, 6.101, 17.246], [0.068, 9.38, 18.09], [-4.175, 19.83, 20.022], [-1.411, 19.228, 20.13], [-6.899, 20.545, 20.228], [-8.265, 26.076, 20.05], [-5.532, 25.372, 20.206], [-11.048, 26.753, 20.144], [-3.421, 17.15, 20.279], [-9.006, 28.762, 20.247], [-2.127, 21.895, 20.103], [-7.496, 23.454, 20.199], [-4.85, 22.615, 20.152], [-6.19, 28.158, 20.121], [-0.948, 20.693, 22.476], [-10.525, 28.202, 22.53], [-3.687, 21.382, 22.42], [-5.032, 26.894, 22.433], [-6.421, 22.108, 22.449], [-7.771, 27.56, 22.449], [-2.997, 18.664, 22.427], [-8.483, 30.28, 22.429], [-5.723, 19.327, 22.417], [-7.094, 24.856, 22.45], [-4.366, 24.13, 22.443], [-9.829, 25.504, 22.406], [-4.568, 18.146, 24.747], [-10.036, 29.766, 24.747], [-3.2, 22.931, 24.747], [-8.669, 24.298, 24.747], [-5.935, 23.614, 24.747], [-7.302, 29.083, 24.747], [-2.517, 20.196, 24.747], [-7.986, 31.817, 24.747], [-5.251, 20.88, 24.747], [-6.618, 26.348, 24.747], [-3.884, 25.665, 24.747], [-9.353, 27.032, 24.747], [-4.125, 19.694, 27.055], [-1.391, 19.01, 27.055], [-6.86, 20.378, 27.055], [-8.227, 25.846, 27.055], [-5.492, 25.163, 27.055], [-10.961, 26.53, 27.055], [-3.442, 16.96, 27.055], [-8.91, 28.581, 27.055], [-2.074, 21.745, 27.055], [-7.543, 23.112, 27.055], [-4.809, 22.428, 27.055], [-6.176, 27.897, 27.055]]}, "notes_on_the_results": {"warnings": ["The ceramic's top, from which the height is taken, is at its highest Cl, and 0.48 Å above the bare face's. Of the atoms in its outer 1 Å, 2 of 5 Cl have risen by 0.19 to 0.48 Å and 1 of 5 Cl has sunk by 0.36 Å. The rest have kept their heights within 0.1 Å."]}, "run_times": ["search of a film's placings with PET-MAD (108 atoms): 92 s on 16 vCPUs (AMD EPYC).", "r²SCAN+rVV10 relaxation of a slab, 5 runs (48 to 108 atoms): 46 to 433 s each on 16 vCPUs (AMD EPYC, Intel Xeon).", "r²SCAN+rVV10 levels of a slab (108 atoms): 119 s on 16 vCPUs (AMD EPYC)."]}